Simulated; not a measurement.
{"formula": "AgMg2GaS4", "space_group": "I-42m", "property": "Seebeck coefficient against doping and temperature", "of": {"carriers": "holes"}, "method": {"name": "Boltzmann equation at a constant relaxation time, on r²SCAN's bands with spin–orbit coupling", "program": "The DFT code and BoltzTraP2 26.3.1"}, "notes": ["BoltzTraP2 interpolated the bands from 139 k-points that symmetry leaves distinct, and misses further points near the edges by about 1 meV.", "Each mass is that of one parabolic band with as many holes and the same conductivity or Seebeck coefficient.", "The values without an axis are for grains of all orientations side by side.", "While one sign of carrier conducts, the coefficient depends on how the relaxation time changes with energy, and not on its length. The second set of values has scattering in proportion to the density of states, which in doped crystals missed measurements by more, nearly always falling short, and sometimes had the wrong sign.", "Doping only moves the Fermi level in the static crystal's bands, which is crude at 10²¹ per cm³. Phonon drag and polarons are left out, and whether the crystal can be so doped or so heated isn't calculated.", "The remaining notes are on the crystal's structure and ground state.", "r²SCAN puts Cu's and Ag's filled d levels too high, so such a compound's gap is typically 0.6 to 1.1 eV too narrow, and can close."], "caution": "Some of these results are doubtful; see the notes after them.", "structure": {"cell": {"a": 5.737, "c": 10.749}, "sites": [["Ag", "2a", 0, 0, 0], ["Mg", "4d", 0, 0.5, 0.25], ["Ga", "2b", 0, 0, 0.5], ["S", "8i", 0.2285, 0.2285, 0.3763]], "relaxed_in": "r²SCAN", "starting_structure": "a calculated one from the Alexandria database"}, "values": {"net_doping_per_cm3": [1e+18, 1e+19, 1e+20, 1e+21], "seebeck_coefficient_microvolt_per_K": {"300 K": [725, 527, 331, 151], "600 K": [800, 602, 404, 209], "900 K": [841, 642, 444, 248]}, "seebeck_coefficient_with_scattering_by_density_of_states_microvolt_per_K": {"300 K": [640, 442, 250, 96], "600 K": [762, 564, 368, 187], "900 K": [832, 634, 436, 248]}, "seebeck_coefficient_by_axis_microvolt_per_K": {"a": {"300 K": [725, 527, 331, 150], "600 K": [801, 603, 405, 210], "900 K": [844, 646, 448, 252]}, "c": {"300 K": [725, 527, 332, 156], "600 K": [797, 598, 400, 203], "900 K": [820, 622, 424, 224]}}, "conductivity_over_relaxation_time_1e18_per_ohm_m_s": {"300 K": [0.0095, 0.095, 0.94, 8.3], "600 K": [0.0069, 0.069, 0.68, 6.3], "900 K": [0.0057, 0.057, 0.57, 5.4]}, "conductivity_over_relaxation_time_by_axis_1e18_per_ohm_m_s": {"a": {"300 K": [0.012, 0.12, 1.2, 10], "600 K": [0.0087, 0.087, 0.86, 8.0], "900 K": [0.0073, 0.073, 0.72, 6.9]}, "c": {"300 K": [0.0046, 0.046, 0.45, 4.0], "600 K": [0.0033, 0.033, 0.33, 3.1], "900 K": [0.0026, 0.026, 0.26, 2.5]}}, "fermi_level_below_the_valence_band_top_eV": {"300 K": [-0.15, -0.09, -0.03, 0.04], "600 K": [-0.37, -0.25, -0.13, 0.0], "900 K": [-0.6, -0.42, -0.24, -0.05]}, "conductivity_mass_in_electron_masses": {"300 K": [3.0, 3.0, 3.0, 3.4], "600 K": [4.1, 4.1, 4.1, 4.4], "900 K": [4.9, 4.9, 5.0, 5.2]}, "seebeck_mass_in_electron_masses": {"300 K": [6.0, 6.0, 6.1, 6.2], "600 K": [5.4, 5.4, 5.4, 5.2], "900 K": [4.9, 4.9, 4.9, 4.8]}, "highest_power_factor_over_relaxation_time_1e10_W_per_m_K2_s": {"300 K": 19, "600 K": 28, "900 K": 33}, "doping_at_that_power_factor_per_cm3": {"300 K": 9e+20, "600 K": 1e+21, "900 K": 1e+21}, "seebeck_coefficient_at_that_power_factor_microvolt_per_K": {"300 K": 162, "600 K": 209, "900 K": 248}, "gap_of_these_bands_eV": 2.6}, "ground_state": {"method": "r²SCAN", "program": "dft", "energy_above_hull_meV_per_atom": 12, "magnetic_order": "none"}, "notes_on_the_results": {"notes": ["The bands have a gap of 2.60 eV, against a gap of 2.62 eV without spin–orbit coupling.", "Within 0.3 eV of their top, the valence bands have maxima at a point near k = (0.64, 0, 0) (4 valleys, with one spin), at a point near k = (0.62, 0, 0.01) (4 valleys, with one spin, 0.02 eV lower), at Γ (one valley, 0.11 eV lower) and at Γ (one valley, shared by 2 bands, 0.20 eV lower). Here k is in the reciprocal axes of the conventional cell. Valleys with a barrier of under 15 meV between them count as one. Where the coupling parts the spins, a valley that is named for a point may lie beside it.", "The highest power factor is sought among the dopings of 10¹⁷ to 10²¹ per cm³ that give the coefficient the carriers' own sign, and leave the Fermi level within 0.5 eV of the gap. At 600 and 900 K it is still rising at one of those limits."], "on_the_method": {"known_error": "In our only tests with gaps over 1 eV in r²SCAN, on three oxides and TiCoSb, whose gaps reach 2.2 eV, it fell short of all 14 measured coefficients, typically by a third."}}, "run_times": {"this_property": ["r²SCAN+SOC single point with band energies, 3 runs (8 atoms, 75 k-points): from 7 s (bands at 19 k-points) to 31 s (bands at 130 k-points) on 16 vCPUs (AMD EPYC), summing to 47 s.", "BoltzTraP2, band interpolation and Boltzmann transport (8 atoms, 12 bands, 139 irreducible k-points): 5 s on 4 vCPUs (AMD EPYC).", "BoltzTraP2, band interpolation and search for valleys (8 atoms, 12 bands, 139 irreducible k-points): 3 s on 4 vCPUs (AMD EPYC).", "Together these used 13 vCPU-minutes."]}}